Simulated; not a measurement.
{"molecule": "LaF", "what": "The cross section and rate for the ionisation of lanthanum monofluoride by electrons, with its polarisability, in the gas", "formula": "FLa", "about": "Each species is calculated as one molecule in vacuum, in its lowest form found. Molecules are chosen to fill series, and some have never been made.", "series": ["The ions of MF, in the gas", "The ions of LaX, in the gas", "The ions of LaFₙ, in the gas"], "method": {"structure": "The lowest form found of the neutral, a singlet, from starts that the learned potential OrbMol-v2 proposed. It was relaxed in ωB97X-D3(BJ), in PySCF.", "cross_section": "The binary-encounter-Bethe (BEB) model of Kim and Rudd (Phys. Rev. A 50, 3954), a formula with no fitted constant, on the binding and kinetic energies of Hartree–Fock orbitals from PySCF 2.15.1. Those are in def2-TZVP. The level with the largest share (95%) of the orbital that ωB97X-D3(BJ)'s ion lacks is moved to ωB97M-V's vertical ionisation energy, as is any that lies above that, and the others keep Hartree–Fock's energies, which are often too deep. The rates depend strongly on those levels, so they're rougher than the peak. It's the total over all the ions that a collision gives, but leaves out excitation followed by autoionisation. Orbitals of like energies are listed together. Atoms beyond Ne have that basis uncontracted, and SBKJC core potentials, after Huo and Kim (Chem. Phys. Lett. 319, 576). Ionisation from those cores is left out.", "on_G₀W₀'s_levels": "The same sum, on ωB97X-D3(BJ)'s orbitals in that basis, with their binding energies from PySCF's G₀W₀ (density-fitted, by analytic continuation), and with no level moved. Each estimates a band of the photoelectron spectrum, without spin–orbit coupling, though beyond about 20 eV a real band often breaks up into satellites. Levels that DFT puts deeper than 40 eV only keep DFT's energies, and are marked so. A level's make-up is Löwdin's, in the free atoms' orbitals. Each spin has levels of its own, which only roughly stand for the ion's multiplets.", "dipole_and_polarisability": "ωB97M-V without its VV10 term, in PySCF, with all electrons in x2c-TZVPPall and diffuse functions. The polarisability is the electronic part alone, from the dipole in small static fields."}, "checks_against_measurements": ["On 1 measured peak cross section of a transition metal's compound, BEB on Hartree–Fock's levels is off by 0.30 Å² (2.0%), but that is too few to judge. BEB on G₀W₀'s levels is off by 9.7%.", "The rates, and the cross sections away from the peak, aren't checked.", "On 23 measured first photoelectron bands of transition metals' compounds (mostly closed shells), G₀W₀ is off by a mean of 0.25 eV (2.6%) and at most 0.7 eV, which passes the limit of 5% that was set beforehand. Their deeper levels aren't checked.", "On 16 measured polarisabilities (of hydrides, halides, three metallocenes and OsO4), ωB97M-V is off by a mean of 0.31 Å³ (3.6%), which passes the limit of 6% that was set beforehand, as do its trends. It had no case like this one, so this counts as unchecked."], "doubts": ["Some of these results are doubtful; see the notes after them."], "vertical_ionisation_energy_eV": {"ωB97M-V": 5.56, "PBE0-D3(BJ)": 5.61, "r²SCAN-D4": 5.63, "B2GP-PLYP-D3(BJ)": 5.65, "CCSD(T)": 5.69}, "Hartree–Fock_orbitals_[binding_eV,kinetic_eV,electrons]": [[5.5, 9.8, 2, "moved to the ionisation energy"], [15.7, 79.3, 6], [28.2, 32.4, 2], [28.4, 24.4, 4], [40.7, 100.2, 2], [49.5, 18.0, 2], [713.3, 1013.4, 2]], "BEB_cross_section_Å²": {"8 eV": 2.5, "10 eV": 4.03, "12 eV": 5.09, "15 eV": 6.08, "20 eV": 7.19, "30 eV": 8.08, "50 eV": 8.46, "70 eV": 8.19, "100 eV": 7.53, "200 eV": 5.67, "500 eV": 3.27, "1000 eV": 1.98}, "its_peak": {"eV": 46, "Å²": 8.47}, "BEB_rate_coefficient_for_Maxwellian_electrons_m³_per_s": {"kT = 2 eV": {"value": 5e-15, "with_the_methods'_highest_and_lowest_ionisation_energies": [4.5e-15, 5e-15]}, "kT = 3 eV": {"value": 1.6e-14, "with_the_methods'_highest_and_lowest_ionisation_energies": [1.5e-14, 1.6e-14]}, "kT = 5 eV": {"value": 4.6e-14, "with_the_methods'_highest_and_lowest_ionisation_energies": [4.3e-14, 4.6e-14]}, "kT = 10 eV": {"value": 1.2e-13, "with_the_methods'_highest_and_lowest_ionisation_energies": [1.1e-13, 1.2e-13]}}, "on_G₀W₀'s_levels": {"G₀W₀_levels_[binding_eV,kinetic_eV,electrons,make-up]": [[5.8, 9.0, 2, "78% La 6s"], [13.8, 80.0, 6, "91% F 2p"], [26.3, 36.5, 2, "86% La 5p"], [26.8, 24.6, 4, "100% La 5p"], [34.9, 97.6, 2, "84% F 2s"], [45.2, 17.7, 2, "99% La 5s", "DFT's"], [672.3, 1012.9, 2, "100% F 1s", "DFT's"]], "BEB_cross_section_Å²": {"8 eV": 2.15, "10 eV": 3.66, "12 eV": 4.71, "15 eV": 5.82, "20 eV": 7.1, "30 eV": 8.19, "50 eV": 8.76, "70 eV": 8.55, "100 eV": 7.9, "200 eV": 6.0, "500 eV": 3.47, "1000 eV": 2.1}, "its_peak": {"eV": 51, "Å²": 8.76}, "BEB_rate_coefficient_for_Maxwellian_electrons_m³_per_s": {"kT = 2 eV": 4.3e-15, "kT = 3 eV": 1.5e-14, "kT = 5 eV": 4.3e-14, "kT = 10 eV": 1.2e-13}, "agreement": "Its first level, at 5.78 eV, is 4% above ωB97M-V's vertical ionisation energy without its spin–orbit shift. Its peak is 3% above that on Hartree–Fock's levels, and its rate at kT = 3 eV is 10% below theirs."}, "in_ωB97M-V": {"dipole_moment_D": 2.21, "mean_polarisability_Å³": 24.7}, "atoms_in_ωB97X-D3(BJ)_Å": "La 0.000 0.000 0.000; F 0.032 0.765 1.947", "notes_on_the_results": {"doubts": ["In ωB97M-V, LaF is a mixture of spins (⟨S²⟩ is 0.21, against 0.00 for a pure singlet), and no energy is corrected for that.", "The lowest state of LaF⁺ at the neutral's structure differs from the neutral's by more than one electron's orbital, so a spectrum's first strong band may be another's."]}, "run_times": ["ωB97X-D3(BJ) relaxations of a neutral species, with its vibrations, and its single points in four functionals and with spin–orbit coupling, and its ions at that structure, its Hartree–Fock orbitals and its dipole in small fields, in PySCF (2 atoms): 340 s on 4 vCPUs (AMD EPYC).", "ωB97X-D3(BJ) single points of a neutral and its cation, with the neutral's Hartree–Fock orbitals and G0W0 levels, in PySCF (2 atoms): 19 s on 4 vCPUs (AMD EPYC)."]}